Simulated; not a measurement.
{"formula": "C6H8Li2O10S2", "space_group": "P-1", "property": "spin–orbit splittings at the band edges", "method": {"name": "r²SCAN with spin–orbit coupling", "program": "dft", "known_error": "In our tests on 11 semiconductors with no atom heavier than tellurium, r²SCAN's split-off energies were typically 5% under the measured ones (in Carrier and Wei, arXiv:cond-mat/0403409), while its gaps are usually too narrow, and its spin splittings have had only one test against measurement (Sakano et al., arXiv:1205.3005)."}, "notes": ["The bands, and so the gap, were made self-consistent with spin–orbit coupling, with no atom moved.", "The crystal has an inversion, which with time reversal keeps every level twofold, so no band's spins are split.", "Coordinates of k are in the reciprocal axes of the conventional cell.", "The remaining notes are on the crystal's structure and ground state.", "The gap in r²SCAN+rVV10 is typically 20 to 30% too narrow, by our tests."], "values": {"r²SCAN_gap_without_the_coupling_eV": 4.24, "r²SCAN_gap_with_the_coupling_eV": 4.24, "valence_top_at": "zone-boundary point k = (0, 0.5, 0)", "conduction_bottom_at": "near k = (0.42, −0.08, 0)", "valence_spin_splitting_meV": 0, "valence_spin_splitting_coefficient_α_eV_Å": 0, "conduction_spin_splitting_meV": 0, "conduction_spin_splitting_coefficient_α_eV_Å": 0}, "structure": {"cell": {"a": 7.586, "b": 8.741, "c": 9.22, "alpha": 83.01, "beta": 66.56, "gamma": 75.17}, "sites": [["Li", "2i", 0.211, 0.1374, 0.0598], ["Li", "2i", 0.2763, 0.4626, 0.0091], ["H", "2i", 0.028, 0.8132, 0.074], ["H", "2i", 0.1445, 0.9962, 0.8056], ["H", "2i", 0.1363, 0.2616, 0.7998], ["H", "2i", 0.2245, 0.104, 0.554], ["H", "2i", 0.2316, 0.5811, 0.3927], ["H", "2i", 0.3255, 0.3456, 0.4542], ["H", "2i", 0.341, 0.1666, 0.2881], ["H", "2i", 0.5037, 0.3496, 0.2922], ["C", "2i", 0.1837, 0.8695, 0.6319], ["C", "2i", 0.1865, 0.7204, 0.5865], ["C", "2i", 0.23, 0.9887, 0.5184], ["C", "2i", 0.2322, 0.6939, 0.4292], ["C", "2i", 0.2772, 0.9618, 0.3601], ["C", "2i", 0.279, 0.8126, 0.316], ["O", "2i", 0.0569, 0.3756, 0.1498], ["O", "2i", 0.1319, 0.891, 0.7856], ["O", "2i", 0.1146, 0.1738, 0.8764], ["O", "2i", 0.1613, 0.4269, 0.6526], ["O", "2i", 0.2514, 0.9027, 0.0447], ["O", "2i", 0.2915, 0.5489, 0.8003], ["O", "2i", 0.3032, 0.6222, 0.1144], ["O", "2i", 0.3167, 0.0748, 0.2481], ["O", "2i", 0.3897, 0.3037, 0.3482], ["O", "2i", 0.4305, 0.2454, 0.9559], ["S", "2i", 0.1421, 0.5697, 0.7312], ["S", "2i", 0.355, 0.7714, 0.1161]], "relaxed_in": "r²SCAN+rVV10", "starting_structure": "a measured one from the Crystallography Open Database"}, "ground_state": {"method": "r²SCAN+rVV10", "program": "dft", "energy_above_hull_meV_per_atom": 125, "magnetic_order": "none"}, "notes_on_the_results": {"notes": ["Without the coupling, neither edge is a threefold level that lies clear of the other bands, so no split-off energy is given."]}, "run_times": {"this_property": ["r²SCAN single point, 2 runs (56 atoms): 9 s (3×3×3 k-mesh) and 23 s (80 k-points) on 16 vCPUs (AMD EPYC).", "r²SCAN single point with band energies, 2 runs (56 atoms, 3×3×3 k-mesh): 23 s (bands at 47 k-points) and 35 s (bands at 107 k-points) on 16 vCPUs (AMD EPYC).", "r²SCAN+SOC single point with band energies (56 atoms, 3×3×3 k-mesh, with a search for the band edges over many further k-points): 34 s on 16 vCPUs (AMD EPYC).", "Together these used 33 vCPU-minutes."]}}